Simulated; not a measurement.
{"formula": "AsPO5", "space_group": "P2_12_12_1", "property": "piezoelectric response", "method": {"name": "r²SCAN, from the Berry phases and stresses of strained cells, the Born charges and the vibrations at Γ, at 0 K", "program": "dft", "known_error": "In our tests of r²SCAN on three crystals like wurtzite, d₃₃ was 2 to 20% from the measured one, and a soft crystal's coefficients, or those whose electrons' and atoms' parts largely cancel, can be much further off."}, "notes": ["The coefficients are the independent ones of one domain, in Voigt's notation, with x along a and y in the plane of a and b. e is for a held strain, and d for a free crystal.", "The remaining notes are on the crystal's structure and ground state.", "The gap in r²SCAN is typically 20 to 30% too narrow, by our tests."], "structure": {"cell": {"a": 4.549, "b": 8.181, "c": 8.471}, "sites": [["As", "4a", 0.1229, 0.1501, 0.4017], ["P", "4a", 0.1121, 0.534, 0.7828], ["O", "4a", 0.0436, 0.5037, 0.9597], ["O", "4a", 0.0886, 0.82, 0.0394], ["O", "4a", 0.1571, 0.5964, 0.2465], ["O", "4a", 0.1636, 0.0206, 0.8216], ["O", "4a", 0.2136, 0.7117, 0.7521]], "relaxed_in": "r²SCAN", "starting_structure": "a measured one from the Crystallography Open Database"}, "values": {"largest_longitudinal_e_C_per_m2": 0.08, "largest_longitudinal_d_pC_per_N": 0.4, "largest_shear_d_pC_per_N": 1.0, "size_of_hydrostatic_d_pC_per_N": 0.0, "largest_longitudinal_g_mV_m_per_N": 5.4, "largest_thickness_coupling_k2_percent": 0.0, "largest_shear_thickness_coupling_k2_percent": 0.1, "largest_clamped_film_e31f_C_per_m2": 0.1, "largest_harvesting_figure_GPa": 0.1, "e_C_per_m2": {"e14": 0.1, "e25": 0.05, "e36": 0.05}, "d_pC_per_N": {"d14": 1.0, "d25": 0.4, "d36": 0.5}, "elastic_constants_GPa": {"C11": 289, "C12": 66.3, "C13": 90.6, "C22": 128, "C23": 101, "C33": 207, "C44": 98.5, "C55": 102, "C66": 104}}, "ground_state": {"method": "r²SCAN", "program": "dft", "energy_above_hull_meV_per_atom": 0, "magnetic_order": "none"}, "notes_on_the_results": {"notes": ["The longitudinal e is largest in size along (x, y, z) = (0.58, 0.58, 0.58), at +0.08 C/m². Of that, −0.02 comes from the electrons with the atoms held, and +0.10 from the atoms' shifts, to which the vibration at 354 cm⁻¹ (86% O and 13% As, by kinetic energy) gives +0.08.", "A plate's most nearly longitudinal thickness vibration has a coupling k² of under 0.1%, however the plate is cut. A shear thickness vibration's k² is up to 0.1%, with the normal along (x, y, z) = (0.69, 0.00, 0.73). Its motion is along (x, y, z) = (0.00, 1.00, 0.00), with an e of 0.08 C/m² in size and a stiffness at zero field of 101 GPa. The static permittivity along that normal is 8.3.", "In a film that its substrate holds in the plane, the transverse coefficient e₃₁,f, which is the charge on its faces for a stretch in the plane, is up to 0.10 C/m² in size, with the film's normal along a. With that normal, e₃₁,f is −0.10 C/m² for a stretch along (x, y, z) = (0.00, 0.71, −0.71), against +0.10 for one across that. Of the −0.10, +0.03 comes from the electrons with the atoms held, and −0.13 from the atoms' shifts, to which the vibration at 978 cm⁻¹ (63% O and 36% P, by kinetic energy) gives −0.12. The harvesting figure e₃₁,f²/ε is up to 0.1 GPa, with the normal along a, where the film's relative permittivity is 9.1.", "In size, the largest longitudinal d is 0.4 pC/N, along (x, y, z) = (0.58, 0.58, 0.58). The largest voltage coefficient g of a plate with electrodes on its faces, which is d over the free crystal's permittivity, both along its normal, is 5.4 mV m/N, along (x, y, z) = (0.55, 0.60, 0.58). The largest shear coefficient of any cut is 1.0 pC/N in size, with the field along a, and the shear in the plane normal to the field. The crystal isn't polar, so an equal pressure on all sides gives no polarisation.", "The remaining notes are on the crystal's structure and ground state.", "An estimate puts this formula's other structure higher. It rests on a stored DFT result in the DFT code's r²SCAN+rVV10, shifted by a fit to the scale of the DFT code's r²SCAN. Only the shift depends on a structure that a learned potential relaxed."]}, "run_times": {"this_property": ["r²SCAN DFPT Γ-point phonons, permittivity and Born charges with their ground state (28 atoms, 45 k-points, further k-points of its own for the field's response): 99 s on 16 vCPUs (AMD EPYC).", "r²SCAN single point with Berry-phase polarisation, 7 runs (28 atoms, 54 k-points): 97 s to 2.0 min each on 4 vCPUs (AMD EPYC), summing to 13 min.", "Together these used 78 vCPU-minutes."]}}